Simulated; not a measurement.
{"formula": "Rh2Pt5", "space_group": "C2/m", "property": "Bader charges", "method": {"name": "r²SCAN, with Bader's analysis of the density", "program": "our DFT code", "known_error": "In our tests on over 100 crystals, our DFT code's and VASP's mean charges of an element differed by 0.01 e in the median, and by about 0.3 e at most, in perchlorates, where our DFT code's match a calculation with all the electrons."}, "notes": ["Sites are numbered by element in the order of the structure's list, and are given only where an element's atoms differ by 0.05 e or more.", "A Bader charge is not an oxidation state: in a salt it's usually smaller, and in an alloy it also counts how the atoms share the space.", "Our own script averages the atoms' charges, and gives any maximum of the density on a bond between two like atoms of a non-metal or metalloid to those atoms.", "Electrons between the atoms, as in an electride, count as an atom's unless the density has a maximum there.", "The values leave out spin–orbit coupling.", "The remaining notes are on the crystal's structure and ground state.", "The magnetic orders were compared without spin–orbit coupling, which is strong on Rh, and can change which is lowest.", "r²SCAN can give a metal moments that are too large, or that the real one lacks, and can choose the wrong order."], "structure": {"cell": {"a": 8.759, "b": 3.899, "c": 6.193, "beta": 98.03}, "sites": [["Rh", "4i", 0.2835, 0, 0.8582], ["Pt", "2a", 0, 0, 0], ["Pt", "4i", 0.1439, 0, 0.4304], ["Pt", "4i", 0.4287, 0, 0.2787]], "relaxed_in": "r²SCAN", "starting_structure": "a calculated one from the Alexandria database"}, "values": {"mean_charges_e": {"Rh": 0.27, "Pt": -0.11}, "charges_of_unlike_sites_e": {"Pt1": -0.14, "Pt2": -0.09, "Pt3": -0.11}, "mean_basin_volumes_Å3": {"Rh": 13.5, "Pt": 15.6}}, "ground_state": {"method": "r²SCAN", "program": "our DFT code", "energy_above_hull_meV_per_atom": 4, "magnetic_order": "ferromagnetic"}, "run_times": {"this_property": ["Our DFT code, r²SCAN single point with Bader charges (7 atoms, 864 k-points, spin-polarised): 44 s on 16 vCPUs (AMD EPYC)."]}}